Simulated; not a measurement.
{"series": "Ions by the loss of L from W(CO)3L (L neutral), in the gas", "what_changes": "the ligand L", "about": "These values are gathered from the members' own records, and the series may have further members that aren't given here. A pair of members is compared in the methods that have both. The methods disagree on it if two put it in opposite orders, each by more than any stated margin, and it's otherwise too close to tell if one is within that margin. Signs are counted likewise. A percentage is null where the mean size is within the margin. Agreement between methods doesn't show that they're right.", "quantities": [{"quantity": "the threshold at 0 K of dissociative ionisation, in eV", "methods_and_checks": ["A threshold is the least energy that an electron has to bring for the parts at rest, with no barrier or resonance calculated, and a negative one means that the step gives out energy. Single points in PySCF, in a triple-zeta basis with diffuse functions (quadruple zeta for CCSD(T)), on ωB97X-D3(BJ) structures, with a shared spin–orbit shift and, unless the value is vertical, zero-point energy. A member may never have been made. Each ion has the lowest form that any start reached. Other isomers weren't searched for, and may lie lower. The check that follows covers only the members that are marked as within it. On 16 measured thresholds of dissociative ionisation (of halomethanes, three hydrides and three carbonyls), ωB97M-V is off by a mean of 0.25 eV (2.1%), which passes the limit of 3% that was set beforehand, as do its trends."], "members": [{"member": "e⁻ + W(C6H6)(CO)3 → W(CO)3⁺ + C6H6 + 2 e⁻ (L = C6H6, benzene)", "ωB97M-V": 11.19, "PBE0-D3(BJ)": 11.41, "r²SCAN-D4": 11.43, "B2GP-PLYP-D3(BJ)": 11.77}, {"member": "e⁻ + W(CO)4 → W(CO)3⁺ + CO + 2 e⁻ (L = CO, carbonyl)", "ωB97M-V": 9.57, "PBE0-D3(BJ)": 10.14, "r²SCAN-D4": 10.32, "B2GP-PLYP-D3(BJ)": 10.2, "CCSD(T)": 9.87}, {"member": "e⁻ + W(CO)3(N2) → W(CO)3⁺ + N2 + 2 e⁻ (L = N2, dinitrogen)", "ωB97M-V": 8.71, "PBE0-D3(BJ)": 9.24, "r²SCAN-D4": 9.45, "B2GP-PLYP-D3(BJ)": 9.33, "CCSD(T)": 9.02}, {"member": "e⁻ + W(CO)3(PH3) → W(CO)3⁺ + PH3 + 2 e⁻ (L = PH3, phosphine)", "ωB97M-V": 9.28, "PBE0-D3(BJ)": 9.74, "r²SCAN-D4": 9.8, "B2GP-PLYP-D3(BJ)": 9.94, "CCSD(T)": 9.62}, {"member": "e⁻ + W(CO)3(NH3) → W(CO)3⁺ + NH3 + 2 e⁻ (L = NH3, ammine)", "ωB97M-V": 9.35, "PBE0-D3(BJ)": 9.72, "r²SCAN-D4": 9.82, "B2GP-PLYP-D3(BJ)": 9.9, "CCSD(T)": 9.7}], "agreement": {"margin": 0.05, "all methods": {"on_each_member's_sign": {"agree": 5, "disagree": 0}, "on_each_pair's_order": {"agree": 9, "disagree": 0, "too_close_to_tell": 1}}, "PBE0-D3(BJ) against ωB97M-V": {"on_each_member's_sign": {"agree": 5, "disagree": 0}, "on_each_pair's_order": {"agree": 9, "disagree": 0, "too_close_to_tell": 1}, "mean_difference": 0.43, "mean_absolute_difference_as_percent_of_the_mean_size": 4.5, "mean_absolute_difference_in_changes_between_members_as_percent_of_their_mean_size": 16.4}, "r²SCAN-D4 against ωB97M-V": {"on_each_member's_sign": {"agree": 5, "disagree": 0}, "on_each_pair's_order": {"agree": 9, "disagree": 0, "too_close_to_tell": 1}, "mean_difference": 0.544, "mean_absolute_difference_as_percent_of_the_mean_size": 5.7, "mean_absolute_difference_in_changes_between_members_as_percent_of_their_mean_size": 24.6}, "B2GP-PLYP-D3(BJ) against ωB97M-V": {"on_each_member's_sign": {"agree": 5, "disagree": 0}, "on_each_pair's_order": {"agree": 9, "disagree": 0, "too_close_to_tell": 1}, "mean_difference": 0.608, "mean_absolute_difference_as_percent_of_the_mean_size": 6.3, "mean_absolute_difference_in_changes_between_members_as_percent_of_their_mean_size": 5.1}, "CCSD(T) against ωB97M-V": {"on_each_member's_sign": {"agree": 4, "disagree": 0}, "on_each_pair's_order": {"agree": 6, "disagree": 0}, "mean_difference": 0.325, "mean_absolute_difference_as_percent_of_the_mean_size": 3.5, "mean_absolute_difference_in_changes_between_members_as_percent_of_their_mean_size": 6.8}}}, {"quantity": "the threshold at 0 K of dissociative attachment, with the electron on what remains, in eV", "methods_and_checks": ["A threshold is the least energy that an electron has to bring for the parts at rest, with no barrier or resonance calculated, and a negative one means that the step gives out energy. Single points in PySCF, in a triple-zeta basis with diffuse functions (quadruple zeta for CCSD(T)), on ωB97X-D3(BJ) structures, with a shared spin–orbit shift and, unless the value is vertical, zero-point energy. A member may never have been made. Each ion has the lowest form that any start reached. Other isomers weren't searched for, and may lie lower. Thresholds of attachment aren't checked against measurements."], "members": [{"member": "e⁻ + W(C6H6)(CO)3 → W(CO)3⁻ + C6H6 (L = C6H6, benzene)", "ωB97M-V": 1.75, "PBE0-D3(BJ)": 1.47, "r²SCAN-D4": 1.33, "B2GP-PLYP-D3(BJ)": 1.7}, {"member": "e⁻ + W(CO)4 → W(CO)3⁻ + CO (L = CO, carbonyl)", "ωB97M-V": 0.13, "PBE0-D3(BJ)": 0.2, "r²SCAN-D4": 0.22, "B2GP-PLYP-D3(BJ)": 0.13, "CCSD(T)": -0.11}, {"member": "e⁻ + W(CO)3(N2) → W(CO)3⁻ + N2 (L = N2, dinitrogen)", "ωB97M-V": -0.72, "PBE0-D3(BJ)": -0.69, "r²SCAN-D4": -0.65, "B2GP-PLYP-D3(BJ)": -0.73, "CCSD(T)": -0.95}, {"member": "e⁻ + W(CO)3(PH3) → W(CO)3⁻ + PH3 (L = PH3, phosphine)", "ωB97M-V": -0.16, "PBE0-D3(BJ)": -0.19, "r²SCAN-D4": -0.3, "B2GP-PLYP-D3(BJ)": -0.12, "CCSD(T)": -0.36}, {"member": "e⁻ + W(CO)3(NH3) → W(CO)3⁻ + NH3 (L = NH3, ammine)", "ωB97M-V": -0.08, "PBE0-D3(BJ)": -0.21, "r²SCAN-D4": -0.28, "B2GP-PLYP-D3(BJ)": -0.16, "CCSD(T)": -0.27}], "agreement": {"margin": 0.05, "all methods": {"on_each_member's_sign": {"agree": 4, "disagree": 1}, "on_each_pair's_order": {"agree": 9, "disagree": 0, "too_close_to_tell": 1}}, "PBE0-D3(BJ) against ωB97M-V": {"on_each_member's_sign": {"agree": 5, "disagree": 0}, "on_each_pair's_order": {"agree": 9, "disagree": 0, "too_close_to_tell": 1}, "mean_difference": -0.068, "mean_absolute_difference_as_percent_of_the_mean_size": 19.0, "mean_absolute_difference_in_changes_between_members_as_percent_of_their_mean_size": 16.4}, "r²SCAN-D4 against ωB97M-V": {"on_each_member's_sign": {"agree": 5, "disagree": 0}, "on_each_pair's_order": {"agree": 9, "disagree": 0, "too_close_to_tell": 1}, "mean_difference": -0.12, "mean_absolute_difference_as_percent_of_the_mean_size": 32.4, "mean_absolute_difference_in_changes_between_members_as_percent_of_their_mean_size": 24.7}, "B2GP-PLYP-D3(BJ) against ωB97M-V": {"on_each_member's_sign": {"agree": 5, "disagree": 0}, "on_each_pair's_order": {"agree": 9, "disagree": 0, "too_close_to_tell": 1}, "mean_difference": -0.02, "mean_absolute_difference_as_percent_of_the_mean_size": 6.3, "mean_absolute_difference_in_changes_between_members_as_percent_of_their_mean_size": 5.5}, "CCSD(T) against ωB97M-V": {"on_each_member's_sign": {"agree": 3, "disagree": 1}, "on_each_pair's_order": {"agree": 6, "disagree": 0}, "mean_difference": -0.215, "mean_absolute_difference_as_percent_of_the_mean_size": 78.9, "mean_absolute_difference_in_changes_between_members_as_percent_of_their_mean_size": 6.8}}}]}